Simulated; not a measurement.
{"formula": "Y4NSe2S", "space_group": "P2/m", "property": "optical response and colour of a metal", "method": {"name": "r²SCAN", "program": "dft", "known_error": "In our tests on 21 metals, its reflectance near 633 nm missed the measured one by 4 percentage points in the median, but by 19 to 28 in copper, TiN and AuAl₂, and in an earlier test by 38 in VN."}, "notes": ["The spectrum is that of independent particles, without local fields or spin–orbit coupling. The free electrons' damping isn't calculated, but taken as 0.1 eV. The transitions between bands are smeared by 0.1 eV, and their lifetimes, which would smooth peaks and dips, are left out.", "A reflectance is a flat surface's at normal incidence, and the colour is that of its mirror reflection in daylight. They and ε are means over polarisations. The film is free-standing and has that mean ε, and the sunlight is AM1.5G. The sphere is far smaller than the wavelength, and a value for a range is a mean over photon energy. The dip is the lowest clear local minimum from 390 to 750 nm, and its place is only rough.", "The lowest plasmon is taken as the first energy at which ε₁ rises through zero with an ε₂ under 2, or under 5 if that zero is sharp. The strongest peak of energy loss can lie far higher. Over 8 eV ε₁ often grazes zero, so the plasmon can be many eV wide, and another zero could have counted. Its energy hasn't been tested against measurement."], "values": {"unscreened_plasma_energy_of_free_electrons_eV": 3.21, "least_unscreened_plasma_energy_over_polarisations_eV": 2.31, "polarisation_of_plasmon_and_onset": "in the direction in which the crystal conducts best", "lowest_plasmon_eV": 16.93, "interband_onset_eV": null, "reflectance_percent": {"450 nm": 16, "550 nm": 41, "633 nm": 51, "650 nm": 52}, "permittivity_at_633_nm": {"ε1": -2.4, "ε2": 7.7}, "dip_in_reflectance": {"wavelength_nm": 460, "reflectance_percent": 16}, "interband_ε2": {"0.5 eV": 27, "0.75 eV": 28, "1 eV": 19, "1.25 eV": 15, "1.5 eV": 13, "2 eV": 7.1, "3 eV": 3.3, "5 eV": 6.2}, "plasmonic_quality_−ε1/ε2_at_633_nm": 0.31, "colour_CIELAB": {"L*": 70, "a*": 4, "b*": 36, "C*": 36}, "sunlight_absorbed_by_an_opaque_piece_percent": 53, "daylight_through_a_10_nm_film_percent": 59, "width_of_hyperbolic_range_eV": 0.0, "absorption_of_a_small_sphere_in_water_um2_per_um3": {"400 to 700 nm": 29, "700 to 1350 nm": 8.7}, "mean_interband_ε2_from_800_to_2500_nm": 20}, "structure": {"cell": {"a": 6.695, "b": 3.817, "c": 6.882, "beta": 108.5}, "sites": [["Y", "2m", 0.235, 0, 0.788], ["Y", "2n", 0.2134, 0.5, 0.2042], ["N", "1a", 0, 0, 0], ["Se", "1f", 0, 0.5, 0.5], ["Se", "1g", 0.5, 0, 0.5], ["S", "1e", 0.5, 0.5, 0]], "relaxed_in": "r²SCAN", "starting_structure": "a calculated one from the Alexandria database"}, "ground_state": {"method": "r²SCAN", "program": "dft", "energy_above_hull_meV_per_atom": 46, "magnetic_order": "none"}, "notes_on_the_results": {"notes": ["The free electrons' plasma energy is 3.21 eV (3.7 along a, 3.5 along b and 2.3 perpendicular to the ab plane). The plasmon is given for light polarised in the direction in which the crystal conducts best. That polarisation's ε₁ first rises through zero at 2.43 eV, but with an ε₂ of 2.3 that is too damped to count as a plasmon. With such a loss a zero counts only if its width is under a fifth of its energy, and this one's width is 0.56 eV. The lowest zero that is sharp, or has little loss, is the plasmon at 16.93 eV.", "Up to 8 eV, the mean ε₂ of the transitions between bands has local peaks of 30 at 0.6 eV and 8.0 at 6.7 eV. For light polarised in the direction in which the crystal conducts best, the ε₂ of the transitions between bands is already over 1 at 0.3 eV, the lowest energy that is looked at, so no onset is given. A clear window, in which it stays under 1 just above the plasmon, is looked for only where the plasmon lies under 5 eV.", "At 633 nm, by axis, ε is −5.5 + 6.2i along b, −4.0 + 5.6i at 4° from a and 2.4 + 11i nearly perpendicular to the ab plane. Depending on the polarisation, the reflectance runs from 42 to 59%, a contrast of 17 points.", "Between 0.5 and 5 eV, a small sphere of it in water absorbs with its most prominent peak at 2.24 eV, where its cross-section for each volume is 47 μm² per μm³ and ε is −2.5 + 3.4i for the polarisation that absorbs most. The sphere's plasmon needs ε₁ near −3.5 and a small ε₂.", "From 0.46 eV to 2.50 eV, ε₁ is negative for one polarisation and positive for another, and that is the widest of several such stretches. But to count as hyperbolic it has to be larger in size than ε₂ in both, and no such range is 0.05 eV wide. Within that stretch it comes nearest at 1.24 eV, where ε is −11 + 14i along a and 13 + 15i perpendicular to the ab plane."]}, "run_times": {"this_property": ["r²SCAN single point with independent-particle optics (8 atoms, 384 k-points, 192-point k-mesh for the optics, 112 bands, k·p interpolation between the k-points): 92 s on 4 vCPUs (AMD EPYC)."]}}